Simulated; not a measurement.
{"formula": "Sr2AcPaAs4", "space_group": "P2/m", "property": "refractive index and optical absorption", "method": {"name": "r²SCAN+rVV10 by independent particles, moved to HSE06's gap, without excitons, local fields, phonons or spin–orbit coupling", "program": "dft", "known_error": "In our tests on 54 crystals with direct gaps over 1.2 eV, it missed the refractive index measured below the gap by 3% on average, while Abbe numbers were about a quarter too high, and absorption near the edge was often only half the measured."}, "notes": ["If p, d or f levels of Pa form a band edge, spin–orbit coupling mixes them, which can brighten a weak or forbidden transition, though not one that parity forbids, and can shrink the spread between polarisations. r²SCAN+rVV10 misplaces the f levels of Pa, so the transitions from or to them are unreliable.", "The onsets share the error of HSE06's gap. In our three tests on gaps that end in an empty f level, HSE06 without spin–orbit coupling lay 0 to 1.1 eV above the measured optical gap.", "The remaining notes are on the crystal's structure and ground state.", "Few compounds of Pa have been made, so a missing competing phase is likelier than usual."], "caution": "Some of these results are doubtful; see the notes after them.", "structure": {"cell": {"a": 7.579, "b": 4.381, "c": 7.606, "beta": 109.33}, "sites": [["Sr", "1a", 0, 0, 0], ["Sr", "1f", 0, 0.5, 0.5], ["Ac", "1e", 0.5, 0.5, 0], ["Pa", "1g", 0.5, 0, 0.5], ["As", "2m", 0.2701, 0, 0.7301], ["As", "2n", 0.2785, 0.5, 0.2797]], "relaxed_in": "r²SCAN+rVV10", "starting_structure": "a calculated one from the Alexandria database"}, "values": {"refractive_index_at_long_wavelengths": 3.44, "electronic_permittivity": 11.8, "refractive_index_at_589_nm": 3.42, "refractive_index_at_589_nm_by_polarisation": {"at 34° from c": 3.31, "at 15° from a": 3.35, "along b": 3.6}, "birefringence_at_long_wavelengths": 0.309, "birefringence_at_589_nm": 0.29, "abbe_number": null, "onset_of_direct_absorption_at_1_per_μm_eV": 0.94, "onset_above_band_gap_eV": 0.27, "onset_of_direct_absorption_at_10_per_μm_eV": 1.42, "direct_absorption_at_589_nm_per_μm": 37, "efficiency_of_an_ideal_solar_cell_0.5_μm_thick_by_direct_absorption_percent": 18.1}, "ground_state": {"method": "r²SCAN+rVV10", "program": "dft", "energy_above_hull_meV_per_atom": 40, "magnetic_order": "none"}, "notes_on_the_results": {"notes": ["Every transition is moved up by 0.13 eV, which makes the least direct gap 0.83 eV, as in HSE06. The band gap in HSE06 is 0.68 eV, and without phonons nothing is absorbed between the two.", "The transition across r²SCAN+rVV10's least direct gap, at Γ, is weak: its Kane energy 2|p|²/m is 0.29 eV, as a mean over polarisations. The first transition at that point whose mean Kane energy is 1 eV or more lies 1.77 eV higher.", "Some polarisation reaches 1 per μm at 0.90 eV, and at 1.28 eV all of them do, a spread of 0.39 eV. The first polarisation lies along b and the last at 7° from a, 90° apart.", "Up to 8 eV, the mean ε₂, smoothed by 0.1 eV, has peaks of 12 at 1.7 eV and 9.7 at 5.5 eV.", "Light of 589 nm lies above the direct gap, so the index there is the real part of a complex one, which we haven't tested and which can change fast with the wavelength. The mean index doesn't rise from 656 nm to 486, where it is 3.65 and 2.82, so it has no Abbe number.", "Sunlight (AM1.5G) offers 61.1 mA/cm² above the band gap of 0.68 eV, of which a film 500 nm thick on a mirror, with no reflection at its front, absorbs 49.5 by direct transitions. With only the radiative loss of a perfect absorber with that gap, a film's efficiency would be 18.1%.", "Spin–orbit coupling, which is left out, narrows the least direct gap by 0.14 eV, and may move the onsets by as much.", "The remaining notes are on the crystal's structure and ground state.", "At its size, the gap in r²SCAN+rVV10 is typically 20 to 40% too narrow, by our tests, and can be under half the real one."]}, "run_times": {"this_property": ["HSE06 single point with band energies (8 atoms, 54 k-points, bands at 6 k-points): 4.0 min on 16 vCPUs (Intel Xeon).", "r²SCAN+rVV10 single point with independent-particle optics, 2 runs (8 atoms, 128 k-points): 46 s (1 k-point for the optics, 48 empty bands) and 26 min (77 empty bands, k·p interpolation between the k-points) on 4 vCPUs (Intel Xeon).", "Together these used 2.9 vCPU-hours."]}}